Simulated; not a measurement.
{"material": "amorphous Si₁₈Ga₁₆As₆Te₆₀", "family": "selector and phase-change alloys", "design": {"base": "Te", "second": "As", "second_percent": 6, "third": "Ga", "third_percent": 16, "fourth": "Si", "fourth_percent": 18}, "nominal_atomic_percent": {"As": 6.0, "Ga": 16.0, "Si": 18.0, "Te": 60.0}, "method": "A learned potential (a NEP) cooled 6 melts of about 100 atoms (starting temperature 1200 K) at 0.7 K/ps, under 0.3 GPa, and another, PET-MAD, annealed them. r²SCAN+rVV10 then relaxed each glass's atoms and volume at 0 K. The melts were cooled under a load, which was chosen to bring six trial glasses near their measured densities. So fast a quench leaves more disorder than a real glass has, and the composition may really crystallise or unmix. VASP then calculated the cells in r²SCAN+rVV10 at one k-point, without spin. A cell counts as relaxed if no force is over 0.15 eV/Å. A learned potential proposes how the ions follow a strain or a field, and directions in which it slides are pinned. That can leave one cell's modulus a fifth too high. The moduli are Voigt's averages, an upper bound. Neighbours are counted within 0.4 Å of the sum of their covalent radii but not across four-membered rings, and their means are over the atoms. The mean bond length averages each kind of bond's median. The formation energy is from the elements' crystals and molecules, whose runs had their own cutoff and k-meshes, with no correction. The electrons' responses are plain r²SCAN's. The spectrum is of independent electrons on a finer mesh, with the empty bands raised by HSE06's shift. Tauc's line is fitted where α is 100,000 to 400,000 per cm. The index is at 1550 nm, from that spectrum alone. The index leaves out the defects' absorption, below the Tauc gap or under 0.25 eV in r²SCAN. A nearly gapless cell's index can be a fifth from the others'.", "check_against_measurements": {"summary": "Against measurements on chalcogenide films and glasses, this method's mean error, and its root-mean-square error in a change, were: density 3% low and 4% (32 cases, and 1 with no value); Young's modulus 14% low and 20% (32 cases); index 7% high and 11% (18 cases); dielectric constant κ 4% high and 24% (8 cases, and 2 with no value); Tauc gap 22% low and 29% (27 cases). Over amorphous materials of all sorts, they were 1% high and 2% for 50 bond lengths, and 1% high and 13% for 53 coordination numbers. Between like materials the Tauc gap did no better than predicting no change. There were too few cases to judge dielectric constant κ. No formation energy or thermal conductivity was compared.", "properties": {"density": {"bar": "met", "least_change_taken_as_resolved": "10%"}, "Young's modulus": {"bar": "missed, with an error in a change of 20%, against a bar of 13% and 44% for predicting no change", "least_change_taken_as_resolved": "22%"}, "refractive index": {"bar": "missed, with an error in a change of 11%, against a bar of 3.5% and 22% for predicting no change", "least_change_taken_as_resolved": "13%"}, "mean bond length": {"bar": "missed, with an error in a change of 2.7% among films, against a bar of 2% and 22% for predicting no change", "least_change_taken_as_resolved": "4%"}, "mean coordination number": {"bar": "missed, with an error in a change of 13% (15% among films), against a bar of 10% and 69% for predicting no change", "least_change_taken_as_resolved": "17%"}}, "failed": {"Tauc gap, between like materials": "an error in a change of 29%, against a bar of 9% and 24% for predicting no change"}}, "remarks": ["Tauc's line is fitted to the cells' mean r²SCAN spectrum of independent electrons, raised by that much, where α is 100,000 to 400,000 cm⁻¹."], "density_g_per_cm3": {"mean": 4.789, "standard_error": 0.029, "cells": 6}, "youngs_modulus_gpa": {"mean": 21.141, "standard_error": 0.845, "cells": 6}, "refractive_index": {"mean": 3.292, "standard_error": 0.069, "cells": 4}, "tauc_gap_ev": {"mean": 0.957, "standard_error": 0.082, "cells": 4}, "mean_coordination": {"mean": 2.893, "standard_error": 0.007, "cells": 6}, "mean_bond_length_angstrom": {"mean": 2.585, "standard_error": 0.003, "cells": 6}, "formation_energy_ev_per_atom": {"mean": -0.087, "standard_error": 0.005, "cells": 6}, "reuss_lower_bound_on_youngs_modulus_gpa": 19.102, "neighbours": {"As": {"As": {"number": 0.389, "median_distance_angstrom": 2.478}, "Ga": {"number": 0.139, "median_distance_angstrom": 2.49}, "Si": {"number": 1.278, "median_distance_angstrom": 2.404}, "Te": {"number": 1.194, "median_distance_angstrom": 2.659}}, "Ga": {"As": {"number": 0.052, "median_distance_angstrom": 2.49}, "Si": {"number": 0.094, "median_distance_angstrom": 2.414}, "Te": {"number": 3.833, "median_distance_angstrom": 2.64}}, "Si": {"As": {"number": 0.426, "median_distance_angstrom": 2.404}, "Ga": {"number": 0.083, "median_distance_angstrom": 2.414}, "Si": {"number": 0.519, "median_distance_angstrom": 2.349}, "Te": {"number": 2.972, "median_distance_angstrom": 2.53}}, "Te": {"As": {"number": 0.119, "median_distance_angstrom": 2.659}, "Ga": {"number": 1.022, "median_distance_angstrom": 2.64}, "Si": {"number": 0.892, "median_distance_angstrom": 2.53}, "Te": {"number": 0.228, "median_distance_angstrom": 2.869}}}, "spectrum": {"note": "Near and below the gap it includes the defect states that so fast a quench leaves.", "photon_energy_ev": [0.5, 1.0, 1.5, 2.0, 2.5, 3.0, 3.5, 4.0], "epsilon_2": [14.4, 2.984, 2.985, 5.062, 7.088, 8.43, 9.631, 10.008]}, "notes_on_the_results": {"remarks": ["Cell 1 gave no response to a field. Its gap in r²SCAN is under 0.25 eV, which is too narrow for a finite field.", "Cell 2 gave no response to a field. Its gap in r²SCAN is under 0.25 eV, which is too narrow for a finite field.", "Cell 3 gave no response to a field. Its gap in r²SCAN is under 0.25 eV, which is too narrow for a finite field.", "Cell 4 gave no response to a field. Its gap in r²SCAN is under 0.25 eV, which is too narrow for a finite field.", "HSE06's highest filled and lowest empty levels at Γ, which may be a defect's, lie 0.16, 0.11, 0.24, 0.14 eV apart in the cells. It puts the six levels on each side of the gap 0.31 eV further apart, on average, than r²SCAN does.", "The cells' own indices are 3.230, 3.453, 3.340, 3.136, and those cells' mean density is 4.782 g/cm³."]}, "run_times": ["melt and quench on a learned NEP in LAMMPS, and an anneal on PET-MAD-S 1.6, 6 runs (100 atoms): 641 to 803 s each on 4 vCPUs (AMD EPYC, Intel Xeon).", "r²SCAN+rVV10 relaxation in VASP, 6 runs (100 atoms): 386 to 3,165 s each on 16 vCPUs (AMD EPYC, Intel Xeon).", "a step, with no result, 4 runs: 77 to 140 s each on 16 vCPUs (Intel Xeon).", "r²SCAN+rVV10 elastic constants in VASP, 6 runs (100 atoms): 961 to 1,371 s each on 16 vCPUs (AMD EPYC, Intel Xeon).", "HSE06 levels in VASP, 4 runs (100 atoms): 266 to 1,608 s each on 16 vCPUs (AMD EPYC, Intel Xeon).", "r²SCAN optical spectrum in VASP, 4 runs (100 atoms): 935 to 1,076 s each on 16 vCPUs (AMD EPYC, Intel Xeon)."]}